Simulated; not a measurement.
{"formula": "YTiGe", "space_group": "I4/mmm", "property": "optical response and colour of a metal", "method": {"name": "r²SCAN", "program": "dft", "known_error": "In our tests on 21 metals, its reflectance near 633 nm missed the measured one by 4 percentage points in the median, but by 19 to 28 in copper, TiN and AuAl₂, and in an earlier test by 38 in VN."}, "notes": ["The spectrum is that of independent particles, without local fields or spin–orbit coupling. The free electrons' damping isn't calculated, but taken as 0.1 eV. The transitions between bands are smeared by 0.1 eV, and their lifetimes, which would smooth peaks and dips, are left out.", "A reflectance is a flat surface's at normal incidence, and the colour is that of its mirror reflection in daylight. They and ε are means over polarisations. The film is free-standing and has that mean ε, and the sunlight is AM1.5G. The sphere is far smaller than the wavelength, and a value for a range is a mean over photon energy.", "These are the figures of the magnetic order that is given, and can change much with that order. The plasma energy and colour can be far off if the moments are false.", "The lowest plasmon is taken as the first energy at which ε₁ rises through zero with an ε₂ under 2, or under 5 if that zero is sharp. The strongest peak of energy loss can lie far higher. Over 8 eV ε₁ often grazes zero, so the plasmon can be many eV wide, and another zero could have counted. Its energy hasn't been tested against measurement.", "The remaining notes are on the crystal's structure and ground state.", "r²SCAN can give a metal moments that are too large, or that the real one lacks, and can choose the wrong order."], "structure": {"cell": {"a": 4.057, "c": 15.437}, "sites": [["Y", "4e", 0, 0, 0.1745], ["Ti", "4c", 0, 0.5, 0], ["Ge", "4e", 0, 0, 0.378]], "relaxed_in": "r²SCAN", "starting_structure": "a calculated one from the Materials Project"}, "values": {"unscreened_plasma_energy_of_free_electrons_eV": 2.62, "least_unscreened_plasma_energy_over_polarisations_eV": 1.84, "polarisation_of_plasmon_and_onset": "across c", "lowest_plasmon_eV": 15.5, "interband_onset_eV": null, "reflectance_percent": {"450 nm": 42, "550 nm": 48, "633 nm": 48, "650 nm": 48}, "permittivity_at_633_nm": {"ε1": 7.5, "ε2": 19}, "interband_ε2": {"0.5 eV": 23, "0.75 eV": 23, "1 eV": 19, "1.25 eV": 15, "1.5 eV": 16, "2 eV": 19, "3 eV": 11, "5 eV": 8.5}, "colour_CIELAB": {"L*": 75, "a*": -1, "b*": 6, "C*": 6}, "sunlight_absorbed_by_an_opaque_piece_percent": 53, "daylight_through_a_10_nm_film_percent": 26, "width_of_hyperbolic_range_eV": 0.0, "absorption_of_a_small_sphere_in_water_um2_per_um3": {"400 to 700 nm": 15, "700 to 1350 nm": 5.5}, "mean_interband_ε2_from_800_to_2500_nm": 19}, "ground_state": {"method": "r²SCAN", "program": "dft", "energy_above_hull_meV_per_atom": 0, "magnetic_order": "ferromagnetic"}, "notes_on_the_results": {"notes": ["The free electrons' plasma energy is 2.62 eV (2.9 across c and 1.8 along c). The plasmon is given for light polarised across c, where the crystal conducts best. That polarisation's ε₁ first rises through zero at 0.61 eV, but with an ε₂ of 25 that is too damped to count as a plasmon. The lowest zero that is sharp, or has little loss, is the plasmon at 15.50 eV.", "Up to 8 eV, the mean ε₂ of the transitions between bands has a local peak of 19 at 2.0 eV. For light polarised across c, the ε₂ of the transitions between bands is already over 1 at 0.3 eV, the lowest energy that is looked at, so no onset is given. A clear window, in which it stays under 1 just above the plasmon, is looked for only where the plasmon lies under 5 eV.", "At 633 nm, depending on the polarisation, it reflects 47% across c and 51% along c, a contrast of 5 points by the unrounded values.", "The absorption of a small sphere of it in water has no strong, clear peak between 0.5 and 5 eV, but rises to 49 μm² per μm³ by 5 eV. The sphere's plasmon needs ε₁ near −3.5 and a small ε₂.", "From 3.95 eV to 4.51 eV, ε₁ is negative for one polarisation and positive for another, and that is the widest of several such stretches. But to count as hyperbolic it has to be larger in size than ε₂ in both, and no such range is 0.05 eV wide. Within that stretch it comes nearest at 4.32 eV, where ε is −0.63 + 8.4i across c and 2.7 + 9.2i along c."]}, "run_times": {"this_property": ["r²SCAN single point with independent-particle optics (6 atoms, 800 k-points, 57 empty bands, spin-polarised): 14 min on 4 vCPUs (AMD EPYC)."]}}